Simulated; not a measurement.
{"formula": "CaSiO3", "space_group": "P-1", "property": "Raman spectrum", "method": {"name": "harmonic modes at Γ, from force constants, Born charges and Raman tensors by perturbation theory in r²SCAN, with Placzek's formula for a powder's areas at 532 nm and 300 K, off resonance", "program": "The DFT code, with our own scripts for the modes, their symmetries and their areas", "known_error": "In our tests on 40 insulators, half of 110 measured Raman lines were met within 1.4%, and nine in ten within 7%; the line of largest area was the one that is measured strongest in 8 of 10 crystals (whose spectra we took from memory), and no efficiency was set against a measured one."}, "notes": ["Strongest means of largest area. Widths aren't calculated, and a narrow line may stand taller.", "Only a few kinds of bond are examined in naming a mode's motion, so it may also stretch others.", "The remaining notes are on the crystal's structure and ground state.", "A real form can lie above another if it is made at high pressure or temperature. DFT can also misrank two forms, as r²SCAN puts rutile above anatase, and hcp Co above bcc.", "The gap in r²SCAN is typically 20 to 30% too narrow, by our tests."], "structure": {"cell": {"a": 6.654, "b": 6.696, "c": 9.274, "alpha": 69.76, "beta": 83.46, "gamma": 75.98}, "sites": [["Ca", "2i", 0.074, 0.4217, 0.3353], ["Ca", "2i", 0.2378, 0.2553, 0.0006], ["Ca", "2i", 0.4098, 0.768, 0.3525], ["Si", "2i", 0.0432, 0.0218, 0.6986], ["Si", "2i", 0.2704, 0.7737, 0.9844], ["Si", "2i", 0.3929, 0.6609, 0.7063], ["O", "2i", 0.0428, 0.7306, 0.4037], ["O", "2i", 0.1282, 0.6002, 0.0602], ["O", "2i", 0.1367, 0.0044, 0.8627], ["O", "2i", 0.1394, 0.1107, 0.2641], ["O", "2i", 0.2454, 0.9011, 0.6133], ["O", "2i", 0.2677, 0.471, 0.7432], ["O", "2i", 0.3858, 0.8434, 0.0947], ["O", "2i", 0.4124, 0.3836, 0.4058], ["O", "2i", 0.4537, 0.6899, 0.8648]], "relaxed_in": "r²SCAN", "starting_structure": "a measured one from the Crystallography Open Database"}, "values": {"lines_allowed_by_symmetry": 45, "strongest_line_cm-1": 657, "strongest_line_percent_of_area": 25, "strongest_line_efficiency_1e-9_per_cm_per_sr": 30, "total_efficiency_1e-9_per_cm_per_sr": 120, "lines": [{"frequency_cm-1": 80, "symmetry": "Ag", "area_percent_of_strongest": 13, "kinetic_energy_and_motion": "Ca 41%, O 40%, Si 20%"}, {"frequency_cm-1": 101, "symmetry": "Ag", "area_percent_of_strongest": 5, "kinetic_energy_and_motion": "O 41%, Ca 37%, Si 22%"}, {"frequency_cm-1": 111, "symmetry": "Ag", "area_percent_of_strongest": 4, "kinetic_energy_and_motion": "O 38%, Ca 37%, Si 25%"}, {"frequency_cm-1": 130, "symmetry": "Ag", "area_percent_of_strongest": 19, "kinetic_energy_and_motion": "Ca 55%, O 34%"}, {"frequency_cm-1": 147, "symmetry": "Ag", "area_percent_of_strongest": 7, "kinetic_energy_and_motion": "O 55%, Ca 32%"}, {"frequency_cm-1": 150, "symmetry": "Ag", "area_percent_of_strongest": 3, "kinetic_energy_and_motion": "Ca 63%, O 25%"}, {"frequency_cm-1": 161, "symmetry": "Ag", "area_percent_of_strongest": 10, "kinetic_energy_and_motion": "Ca 63%, O 25%"}, {"frequency_cm-1": 179, "symmetry": "Ag", "area_percent_of_strongest": 13, "kinetic_energy_and_motion": "Ca 77%, O 16%"}, {"frequency_cm-1": 185, "symmetry": "Ag", "area_percent_of_strongest": 2, "kinetic_energy_and_motion": "Ca 45%, O 42%"}, {"frequency_cm-1": 201, "symmetry": "Ag", "area_percent_of_strongest": 5, "kinetic_energy_and_motion": "Ca 62%, O 35%"}, {"frequency_cm-1": 211, "symmetry": "Ag", "area_percent_of_strongest": 1, "kinetic_energy_and_motion": "O 55%, Ca 23%, Si 21%"}, {"frequency_cm-1": 217, "symmetry": "Ag", "area_percent_of_strongest": 7, "kinetic_energy_and_motion": "O 48%, Ca 29%, Si 23%"}, {"frequency_cm-1": 233, "symmetry": "Ag", "area_percent_of_strongest": 7, "kinetic_energy_and_motion": "O 48%, Ca 46%"}, {"frequency_cm-1": 249, "symmetry": "Ag", "area_percent_of_strongest": 7, "kinetic_energy_and_motion": "Ca 67%, O 28%"}, {"frequency_cm-1": 252, "symmetry": "Ag", "area_percent_of_strongest": "<1", "kinetic_energy_and_motion": "Ca 52%, O 35%"}, {"frequency_cm-1": 266, "symmetry": "Ag", "area_percent_of_strongest": 3, "kinetic_energy_and_motion": "O 79%; bends Si₃O₉ groups"}, {"frequency_cm-1": 273, "symmetry": "Ag", "area_percent_of_strongest": 7, "kinetic_energy_and_motion": "O 55%, Ca 38%"}, {"frequency_cm-1": 293, "symmetry": "Ag", "area_percent_of_strongest": 1, "kinetic_energy_and_motion": "O 48%, Ca 46%"}, {"frequency_cm-1": 297, "symmetry": "Ag", "area_percent_of_strongest": 9, "kinetic_energy_and_motion": "O 75%, Ca 15%; bends Si₃O₉ groups"}, {"frequency_cm-1": 304, "symmetry": "Ag", "area_percent_of_strongest": 11, "kinetic_energy_and_motion": "O 81%, Si 15%; bends Si₃O₉ groups"}, {"frequency_cm-1": 327, "symmetry": "Ag", "area_percent_of_strongest": 15, "kinetic_energy_and_motion": "O 83%; bends Si₃O₉ groups"}, {"frequency_cm-1": 349, "symmetry": "Ag", "area_percent_of_strongest": 11, "kinetic_energy_and_motion": "O 87%; bends Si₃O₉ groups"}, {"frequency_cm-1": 357, "symmetry": "Ag", "area_percent_of_strongest": 12, "kinetic_energy_and_motion": "O 89%; bends Si₃O₉ groups"}, {"frequency_cm-1": 383, "symmetry": "Ag", "area_percent_of_strongest": 3, "kinetic_energy_and_motion": "O 77%, Si 16%; bends Si₃O₉ groups"}, {"frequency_cm-1": 396, "symmetry": "Ag", "area_percent_of_strongest": 6, "kinetic_energy_and_motion": "O 80%, Si 16%; bends Si₃O₉ groups"}, {"frequency_cm-1": 437, "symmetry": "Ag", "area_percent_of_strongest": 5, "kinetic_energy_and_motion": "O 68%, Si 21%; bends Si₃O₉ groups"}, {"frequency_cm-1": 444, "symmetry": "Ag", "area_percent_of_strongest": 1, "kinetic_energy_and_motion": "O 70%, Si 28%; bends Si₃O₉ groups"}, {"frequency_cm-1": 466, "symmetry": "Ag", "area_percent_of_strongest": 4, "kinetic_energy_and_motion": "O 76%, Si 23%; bends Si₃O₉ groups"}, {"frequency_cm-1": 476, "symmetry": "Ag", "area_percent_of_strongest": 2, "kinetic_energy_and_motion": "O 76%, Si 22%; bends Si₃O₉ groups"}, {"frequency_cm-1": 494, "symmetry": "Ag", "area_percent_of_strongest": 5, "kinetic_energy_and_motion": "O 85%; bends Si₃O₉ groups"}, {"frequency_cm-1": 508, "symmetry": "Ag", "area_percent_of_strongest": 3, "kinetic_energy_and_motion": "O 71%, Si 24%; bends Si₃O₉ groups"}, {"frequency_cm-1": 511, "symmetry": "Ag", "area_percent_of_strongest": 4, "kinetic_energy_and_motion": "O 81%, Si 15%; bends Si₃O₉ groups"}, {"frequency_cm-1": 585, "symmetry": "Ag", "area_percent_of_strongest": 2, "kinetic_energy_and_motion": "O 71%, Si 28%; bends Si₃O₉ groups"}, {"frequency_cm-1": 657, "symmetry": "Ag", "area_percent_of_strongest": 100, "kinetic_energy_and_motion": "O 80%, Si 20%; stretches Si–O symmetrically"}, {"frequency_cm-1": 746, "symmetry": "Ag", "area_percent_of_strongest": 2, "kinetic_energy_and_motion": "O 51%, Si 48%; stretches Si–O"}, {"frequency_cm-1": 747, "symmetry": "Ag", "area_percent_of_strongest": 2, "kinetic_energy_and_motion": "O 56%, Si 44%; stretches Si–O"}, {"frequency_cm-1": 868, "symmetry": "Ag", "area_percent_of_strongest": "<1", "kinetic_energy_and_motion": "O 80%, Si 20%; stretches Si–O antisymmetrically"}, {"frequency_cm-1": 920, "symmetry": "Ag", "area_percent_of_strongest": 2, "kinetic_energy_and_motion": "O 67%, Si 33%; stretches Si–O"}, {"frequency_cm-1": 935, "symmetry": "Ag", "area_percent_of_strongest": "<1", "kinetic_energy_and_motion": "O 82%, Si 18%; stretches Si–O"}, {"frequency_cm-1": 947, "symmetry": "Ag", "area_percent_of_strongest": 5, "kinetic_energy_and_motion": "O 66%, Si 34%; stretches Si–O"}, {"frequency_cm-1": 954, "symmetry": "Ag", "area_percent_of_strongest": 11, "kinetic_energy_and_motion": "O 75%, Si 25%; stretches Si–O"}, {"frequency_cm-1": 979, "symmetry": "Ag", "area_percent_of_strongest": 34, "kinetic_energy_and_motion": "O 62%, Si 38%; stretches Si–O"}, {"frequency_cm-1": 994, "symmetry": "Ag", "area_percent_of_strongest": 5, "kinetic_energy_and_motion": "O 56%, Si 44%; stretches Si–O antisymmetrically"}, {"frequency_cm-1": 1037, "symmetry": "Ag", "area_percent_of_strongest": 20, "kinetic_energy_and_motion": "O 57%, Si 43%; stretches Si–O"}, {"frequency_cm-1": 1055, "symmetry": "Ag", "area_percent_of_strongest": 5, "kinetic_energy_and_motion": "O 53%, Si 46%; stretches Si–O antisymmetrically"}], "optical_modes_by_where_symmetry_allows_them": {"Raman": "45Ag", "infrared": "42Au"}, "mean_electronic_permittivity": 2.8}, "ground_state": {"method": "r²SCAN", "program": "dft", "energy_above_hull_meV_per_atom": 14, "magnetic_order": "none"}, "notes_on_the_results": {"notes": ["In the vibration at 657 cm⁻¹, with the largest move of an atom taken as 0.1 Å, the first-order changes of length include +0.01 to +0.08 Å for Si–O (1.59 to 1.68 Å long, and changing most at 1.68) and −0.08 to +0.02 Å for Ca–O (2.28 to 2.68 Å long, and changing most at 2.67).", "A separate calculation of its harmonic spectrum, by frozen waves, found no imaginary mode at its own wavevectors.", "The remaining notes are on the crystal's structure and ground state.", "The crystal lies 14 meV per atom above another structure of this formula, a measured one (COD 9005777) in space group P-1 too but with its atoms arranged differently."]}, "run_times": {"this_property": ["r²SCAN DFPT Γ-point phonons, permittivity and Born charges with their ground state (30 atoms, 32 k-points, further k-points of its own for the field's response): 1.9 min on 16 vCPUs (AMD EPYC).", "r²SCAN DFPT Raman tensors and χ⁽²⁾ with their ground state (30 atoms, 18 k-points, 48-point k-mesh for the density and further k-points of its own for the field's response): 2.0 min on 16 vCPUs (AMD EPYC).", "Together these used 63 vCPU-minutes."]}}